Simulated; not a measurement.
{"series": "Core levels of the products of the adsorption of the hydrides of Si, P, S and Cl on hydroxylated monoclinic ZrO₂(-111), with 4.5 bridging OH per nm²", "what_changes": "the element", "about": "These values are gathered from the members' own records, and the series may have further members that aren't given here. A pair of members is compared in the methods that have both. The methods disagree on it if two put it in opposite orders, each by more than any stated margin, and it's otherwise too close to tell if one is within that margin. Signs are counted likewise. A percentage is null where the mean size is within the margin. Agreement between methods doesn't show that they're right.", "quantities": [{"quantity": "shift of the named atom's line from the free molecule's, in eV", "methods_and_checks": ["Plane-wave PAW DFT in VASP 6.6.1, as the difference of total energies with and without a core hole, corrected on a surface for the hole's periodic images. Each functional takes the same structure, which r²SCAN+rVV10 in our DFT code relaxed, mostly from a learned potential's proposal. Each element's binding energies are tied to one measured line, so the functionals' agreement on their size shows little, and it's their changes between members that test them. The runs have a frozen core, and on our test molecules r²SCAN's 2p shifts of Al, Si, P and S were on average 6 to 7% larger than all-electron PySCF's, by up to 0.6 eV, and some metals' were off by as large a share or more. A small shift whose initial- and final-state parts nearly cancel can be off by a larger one. A member with unlike atoms of an element gives the sort that its note names. Unless the quantity names an element, that atom can be of another element from one member to the next, as the one that binds comes first. Outside metals each face has its own zero, its vacuum level, so a change of binding energy between faces includes that of their potentials, and spectra wouldn't show it as it stands. Members can differ in their site and coverage, and their own records have the known errors."], "members": [{"member": "H2S", "note": "2p3/2 of S in SH, bonded to H, and to 2 Zr of the surface; counted from free H2S's S bonded to 2 H; its sort is unchecked against measurements", "r²SCAN": -3.73, "HSE06": -3.69, "PBEsol": -3.64}, {"member": "HCl", "note": "2p3/2 of Cl, bonded to Zr of the surface; counted from free HCl's Cl bonded to H; its sort is unchecked against measurements", "r²SCAN": -4.5, "HSE06": -4.51, "PBEsol": -4.43}], "agreement": {"margin": 0.1, "all methods": {"on_each_member's_sign": {"agree": 2, "disagree": 0}, "on_each_pair's_order": {"agree": 1, "disagree": 0}}, "HSE06 against r²SCAN": {"on_each_member's_sign": {"agree": 2, "disagree": 0}, "on_each_pair's_order": {"agree": 1, "disagree": 0}, "mean_difference": 0.015, "mean_absolute_difference_as_percent_of_the_mean_size": 0.6, "mean_absolute_difference_in_changes_between_members_as_percent_of_their_mean_size": 6.5}, "PBEsol against r²SCAN": {"on_each_member's_sign": {"agree": 2, "disagree": 0}, "on_each_pair's_order": {"agree": 1, "disagree": 0}, "mean_difference": 0.08, "mean_absolute_difference_as_percent_of_the_mean_size": 1.9, "mean_absolute_difference_in_changes_between_members_as_percent_of_their_mean_size": 2.6}}}, {"quantity": "shift from the substrate's own line, of a surface atom that the species has changed, in eV", "methods_and_checks": ["Plane-wave PAW DFT in VASP 6.6.1, as the difference of total energies with and without a core hole, corrected on a surface for the hole's periodic images. Each functional takes the same structure, which r²SCAN+rVV10 in our DFT code relaxed, mostly from a learned potential's proposal. Each element's binding energies are tied to one measured line, so the functionals' agreement on their size shows little, and it's their changes between members that test them. The runs have a frozen core, and on our test molecules r²SCAN's 2p shifts of Al, Si, P and S were on average 6 to 7% larger than all-electron PySCF's, by up to 0.6 eV, and some metals' were off by as large a share or more. A small shift whose initial- and final-state parts nearly cancel can be off by a larger one. A member with unlike atoms of an element gives the sort that its note names. Unless the quantity names an element, that atom can be of another element from one member to the next, as the one that binds comes first. Outside metals each face has its own zero, its vacuum level, so a change of binding energy between faces includes that of their potentials, and spectra wouldn't show it as it stands. Members can differ in their site and coverage, and their own records have the known errors."], "members": [{"member": "H2S", "note": "3d5/2 of surface Zr bonded to 6 O, and to S of the species; its sort is unchecked against measurements", "r²SCAN": -0.02, "HSE06": -0.02, "PBEsol": -0.01}, {"member": "HCl", "note": "3d5/2 of surface Zr bonded to 6 O, and to Cl of the species; its sort is unchecked against measurements", "r²SCAN": 0.12, "HSE06": 0.13, "PBEsol": 0.12}], "agreement": {"margin": 0.1, "all methods": {"on_each_member's_sign": {"agree": 1, "disagree": 0, "too_close_to_tell": 1}, "on_each_pair's_order": {"agree": 1, "disagree": 0}}, "HSE06 against r²SCAN": {"on_each_member's_sign": {"agree": 1, "disagree": 0, "too_close_to_tell": 1}, "on_each_pair's_order": {"agree": 1, "disagree": 0}, "mean_difference": 0.005, "mean_absolute_difference_as_percent_of_the_mean_size": null, "mean_absolute_difference_in_changes_between_members_as_percent_of_their_mean_size": 7.1}, "PBEsol against r²SCAN": {"on_each_member's_sign": {"agree": 1, "disagree": 0, "too_close_to_tell": 1}, "on_each_pair's_order": {"agree": 1, "disagree": 0}, "mean_difference": 0.005, "mean_absolute_difference_as_percent_of_the_mean_size": null, "mean_absolute_difference_in_changes_between_members_as_percent_of_their_mean_size": 7.1}}}]}